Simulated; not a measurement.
{"step": "CH3CH* → CH2CH* + H*", "face": "Cu(111)", "about": "Part of a network of reactions for the thermal atomic layer deposition of Cu on itself. The slab was cut from the crystal at rev-vdW-DF2's lattice (a = 3.608 Å), and is 6.2 Å thick, with its lowest 50% of atoms held. In rev-vdW-DF2's tests of this slab with Cl, CO and an adatom, a finer k-mesh than the energies' moved an energy of adsorption by up to 0.02 eV (1.4%), a wider cell (where the site was the same) by 0.03 eV (2.2%), and more held layers by 0.04 eV (3.0%), where the percentages are of those energies' mean size.", "method": "Plane-wave PAW DFT in our DFT code. rev-vdW-DF2 made the structures and vibrations, from starts that learned potentials proposed, and r²SCAN+rVV10, optB88-vdW and RPBE are single points on those structures. optB88-vdW is close kin to rev-vdW-DF2, so their agreement shows little, and RPBE has no dispersion, so it binds large fragments too weakly. A star marks what is adsorbed. Each fragment is alone in its cell on a clean face, where a film that grows is crowded and rough. Energies are electronic, with no zero-point energy unless they say so. The slab is Cu64, with its lowest 32 atoms held, in a cell of 0.90 nm² by 22.5 Å, with a dipole correction. Its k-mesh is 2×2 shifted for structures and 4×4 shifted for energies, which are extrapolated from a Gaussian smearing of 0.2 eV. Each energy had a search for lower electronic states. rev-vdW-DF2's also tested for a magnet, and the other methods have spin only where it found one. Wavenumbers are with the slab held still, so by the reduced mass the stretch of a bond to one of its atoms is too low, by up to about half where that atom is much the lighter. Reactants and products are each at their lowest found, and apart, from runs that aren't among those timed here. Atoms count as bonded within 1.22 times the sum of their covalent radii plus 0.1 Å, and hollows of different stacking aren't told apart.", "search": "The learned potential PET-MAD began 18 scans and 40 guesses with the bonds half made, and refined the lowest, which it also tried at 24 other places. Another learned potential climbed from 32 copies of the lowest tops. DFT tried 2 of the lowest paths, and a lower one may exist. Moves between sites and conformers are taken to be faster than the step. One calculator jumped between all these structures, which is the likely cause of any warning on its trajectory's energy.", "known_errors": ["Against 15 barriers of small molecules on Ru, Rh, Ir and NiAl, derived from measurements (three are those of functionals that match molecular beams, one of them RPBE), the mean absolute error was 0.41 eV (46% of the mean size) in rev-vdW-DF2, 0.50 (55%) in r²SCAN+rVV10, 0.35 (39%) in optB88-vdW and 0.16 (18%) in RPBE. On average rev-vdW-DF2 put the 7 from the gas 0.56 eV (77%) too low, the 5 splittings on the surface 0.29 eV (31%) too low and the 3 recombinations 0.28 eV (22%) too high. In rev-vdW-DF2, 29 differences between them of over 0.2 eV (0.87 on average) were 58% off, and 86% had the right sign. So rev-vdW-DF2 missed our pass mark (0.2 eV and 25%, with differences under 50% off and 85% right in sign). RPBE met it. Trends between faces are barely tested. No measured case had a halogen, a precursor or a large ligand, or was on Mo or a silicide.", "A random 162 steps were searched again on PET-MAD alone, about three times as hard and from another seed. In rev-vdW-DF2 its top was over 0.1 eV lower (about 14% of a typical barrier) in 24, and that much higher in 11. Only 10 of the lower ones were converged saddles that lead to the products, and those were at most 0.5 eV lower.", "As a test of the program alone, VASP made r²SCAN+rVV10 single points on the same structures for 1099 steps of smaller fragments without spin. Its barriers differed from our DFT code's by a mean 0.004 eV (0.6% of their mean size), and by at most 0.03."], "outcome": "The top is a saddle that was converged on DFT's forces, with a negative curvature along its mode. DFT relaxations from its two sides gave the structures before and after it. Those could stop at 0.05 eV/Å, so either may be a shelf and no true minimum.", "top_above_the_reactants_eV": {"rev-vdW-DF2": 0.82, "r²SCAN+rVV10": 0.74, "optB88-vdW": 0.89, "RPBE": 1.0, "range": "0.26 eV, 30% of their mean size (0.15 eV without RPBE)"}, "reaction_energy_eV": {"rev-vdW-DF2": 0.13, "r²SCAN+rVV10": -0.01, "optB88-vdW": 0.16, "RPBE": 0.28, "range": "0.29 eV, 200% of their mean size (0.17 eV without RPBE)", "signs": "too near zero to tell"}, "rates": {"about": "By transition-state theory, at kT/h over the highest in free energy of the top and the two sides, with no tunnelling, diffusion or count of equivalent paths. Where two fragments meet, a constant is per site, and is to be multiplied by both coverages. The adsorbate's atoms vibrate harmonically on a rigid slab, with imaginary modes and those under 50 cm⁻¹ raised to that, which understates the entropy of what is loosely bound.", "°C": [200, 300, 400], "forward": {"rev-vdW-DF2_zero_point_change_to_the_top_eV": -0.15, "rev-vdW-DF2_prefactor_over_the_top_at_300_°C_per_s": "2.1e+12", "log10_rate_constant_per_s": {"rev-vdW-DF2": [5.1, 6.4, 7.3], "r²SCAN+rVV10": [6.0, 7.1, 7.9], "optB88-vdW": [4.4, 5.8, 6.8], "RPBE": [3.2, 4.9, 6.0], "range": [2.8, 2.2, 1.9], "range_without_RPBE": [1.6, 1.3, 1.1]}}, "backward": {"rev-vdW-DF2_zero_point_change_to_the_top_eV": -0.03, "rev-vdW-DF2_prefactor_over_the_top_at_300_°C_per_s": "5.7e+12", "log10_rate_constant_per_s": {"rev-vdW-DF2": [5.7, 7.0, 7.9], "r²SCAN+rVV10": [5.0, 6.4, 7.4], "optB88-vdW": [5.3, 6.6, 7.6], "RPBE": [5.4, 6.7, 7.7], "range": [0.7, 0.6, 0.5], "range_without_RPBE": [0.7, 0.6, 0.5]}}}, "in_rev-vdW-DF2": {"apart": {"CH3CH*": "C to 3 Cu", "CH2CH*": "C to 3 Cu; C to 1 Cu", "H*": "H to 3 Cu"}, "along_the_path": {"before": {"eV_against_the_top_on_the_structures_mesh": -0.81, "parting_C3–H5_Å": 1.1, "bonded": "C to 3 Cu"}, "top": {"eV_against_the_top_on_the_structures_mesh": 0.0, "parting_C3–H5_Å": 1.59, "bonded": "C to 3 Cu; C to 1 Cu; H to 1 Cu"}, "after": {"eV_against_the_top_on_the_structures_mesh": -0.68, "parting_C3–H5_Å": 3.58, "bonded": "C to 3 Cu; H to 3 Cu"}}, "at_the_top": {"bonds_to_the_slab_Å": {"C1–Cu(s)": [1.96, 2.12, 2.19], "C3–Cu(s)": [2.23], "H5–Cu(s)": [1.66]}, "own_bonds_Å": {"C1–H2": 1.11, "C1–C3": 1.44, "C3–H4": 1.09, "C3–H6": 1.1}, "bader_charge_e": -0.49, "bader_charges_e": {"C1": -0.41, "H2": 0.02, "C3": -0.09, "H4": 0.05, "H5": -0.1, "H6": 0.04}, "work_function_eV": {"clean": 5.02, "with_it": 4.5}, "d_band_centre_of_the_bonded_atoms_when_clean_eV": -2.44, "largest_move_of_a_slab_atom_Å": 0.15, "wavenumbers_cm-1": "1015i 132 166 258 325 373 437 666 893 972 1056 1149 1183 1385 1422 2806 2974 3055", "structure_Å": "C1 0.00 0.00 1.53; H2 0.90 0.46 1.99; C3 -0.38 -1.20 2.22; H4 -1.45 -1.36 2.43; H5 -0.46 -2.50 1.31; H6 0.28 -1.59 3.01; Cu(s) 1.44 0.68 0.03; Cu(s) 0.20 -1.56 0.10; Cu(s) -1.14 0.76 0.13"}}, "run_times": ["a search for a fragment's poses with the learned potential PET-MAD (70 atoms): 349 s on 16 vCPUs (Intel Xeon).", "a search for a step's saddles with the learned potential PET-MAD (70 atoms): 953 s on 16 vCPUs (Intel Xeon).", "rev-vdW-DF2 search for a saddle and its ends in our DFT code, with the learned potential PET-MAD choosing the steps (70 atoms): 855 s on 16 vCPUs (Intel Xeon).", "rev-vdW-DF2 relaxation of a slab in our DFT code (64 atoms): 33 s on 16 vCPUs (AMD EPYC).", "rev-vdW-DF2 single point on a slab in our DFT code, with a search for lower electronic states, 3 runs (64 to 70 atoms): 61 to 387 s each on 16 vCPUs (AMD EPYC, Intel Xeon).", "r²SCAN+rVV10 single point on a slab in our DFT code, with a search for lower electronic states, 2 runs (64 to 70 atoms): 156 to 231 s each on 16 vCPUs (AMD EPYC, Intel Xeon).", "optB88-vdW single point on a slab in our DFT code, with a search for lower electronic states, 2 runs (64 to 70 atoms): 51 to 62 s each on 16 vCPUs (AMD EPYC).", "RPBE single point on a slab in our DFT code, with a search for lower electronic states, 2 runs (64 to 70 atoms): 42 to 50 s each on 16 vCPUs (AMD EPYC).", "searches for saddles and their ends with a learned potential, and not DFT (70 atoms): 14 s on one shared H100.", "rev-vdW-DF2 force constants of an adsorbate by finite differences in our DFT code (70 atoms): 1,546 s on 16 vCPUs (Intel Xeon)."]}